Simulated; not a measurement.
{"material": "amorphous Al₀.₈Y₀.₂O₁.₅ on GaAs", "family": "amorphous insulators on silicon, germanium and other cubic channels", "design": {"channel": "GaAs", "host": "Al", "guest": "Y", "share": 0.2, "nitrogen": 0}, "what": "one cell of amorphous Al₀.₈Y₀.₂O₁.₅", "formula": "Al37Y9O69", "method": "Quenched from the melt with the learned potential PET-MAD, which also gave the vibrations, and relaxed with its cell in r²SCAN (our DFT code). The gap with vibrations is from one snapshot, so its difference from the gap at rest is noisy. A gap is at Γ. It passes over one filled level for every 20 anions, and up to as many empty ones that are spread over fewer than ten atoms. Our DFT code is version 0.2.0, and VASP is version 6.6.1, in our patched build r10. PET-MAD gives forces in two ways, as the gradient of its energy and by a quicker direct prediction, which needn't agree with it. This cell was quenched with the gradient, and the glasses in the method's own check against measurements with the direct forces. The optical permittivity is from r²SCAN in VASP.", "check_against_measurements": {"summary": "This method failed its check, against internal photoemission from one group on 12 channels and photoemission from seven groups on silicon. Between channels, a change in the insulator's conduction edge over the channel's valence edge was 0.68 eV off (root mean square), where 0.5 was allowed and predicting no change gives 0.70. A change of insulator was 0.69 eV off for electrons, against 0.64, and 0.87 for holes, against 0.92. Without silica, both were about twice as far off as predicting no change. Against internal photoemission, the conduction edges of insulators other than silica lay 0.5 eV too low on silicon, on average, and 0.5 eV too high on germanium. Barriers for holes were 0.7 eV too high on average, and Al₂O₃'s and HfO₂'s on silicon 0.9 to 2.3 eV too high. Nine of the alloy channels weren't compared, SiGe among them. The channel's gap, which the barrier for electrons subtracts, is unchecked, as are the density, the permittivity and the bonds.", "properties": {}}, "caveats": ["By our own rule, a cell is partly crystallised if its cations' strongest Bragg peak is over half a perfect crystal's. Glassy ones have 0.15 to 0.4 of it, and some lie between.", "The hybrid's gaps of these glasses can miss those of real films by about 2 eV either way. Silica's is 9.9 eV against a measured 8.9 (Afanas'ev and Stesmans, 2000)."], "quench_ps": 13.8, "partly_crystallised": false, "density_g_cm3": 3.494, "optical_permittivity_zz": 2.907, "gap_ev": {"r2scan": 4.429, "hse06": 5.496, "dielectric_dependent_pbe0": 7.155, "dielectric_dependent_pbe0_with_vibrations": 6.827}, "cations": {"Al": {"anions_around": 4.514, "median_bond_angstrom": 1.8}, "Y": {"anions_around": 6.556, "median_bond_angstrom": 2.319}}, "largest_force_left_ev_angstrom": 0.034, "structure_from_learned_potential": {"lattice_angstrom": [[11.155, 0.0, 0.0], [0.0, 11.155, 0.0], [0.0, 0.0, 11.155]], "sites_fractional": [["O", 0.5273, 0.8389, 0.733], ["O", 0.2057, 0.2421, 0.7978], ["O", 0.1163, 0.4872, 0.8098], ["O", 0.4722, 0.2484, 0.2088], ["Al", 0.6692, 0.9214, 0.7779], ["Al", 0.4325, 0.131, 0.5555], ["Al", 0.4183, 0.6228, 0.5161], ["Al", 0.8756, 0.4274, 0.5507], ["O", 0.9475, 0.2845, 0.5457], ["Y", 0.1513, 0.5437, 0.6172], ["O", 0.9486, 0.5531, 0.6166], ["Al", 0.5021, 0.1777, 0.0692], ["Y", 0.296, 0.1545, 0.2694], ["O", 0.7463, 0.7901, 0.7124], ["Al", 0.4295, 0.9026, 0.1427], ["Al", 0.7226, 0.7375, 0.4454], ["Al", 0.6623, 0.9718, 0.0115], ["O", 0.9483, 0.6617, 0.2566], ["O", 0.064, 0.9552, 0.5519], ["Al", 0.8461, 0.6588, 0.6973], ["O", 0.6486, 0.1164, 0.0774], ["Al", 0.5532, 0.3992, 0.1737], ["O", 0.483, 0.176, 0.6965], ["Al", 0.9196, 0.1748, 0.9385], ["O", 0.1845, 0.5857, 0.2151], ["O", 0.7672, 0.9434, 0.1783], ["Al", 0.9172, 0.1777, 0.431], ["Y", 0.1835, 0.0869, 0.9392], ["O", 0.4175, 0.2103, 0.9306], ["O", 0.9647, 0.6991, 0.8041], ["O", 0.209, 0.4103, 0.0373], ["O", 0.697, 0.0267, 0.6657], ["O", 0.8859, 0.7628, 0.4797], ["Al", 0.3281, 0.3704, 0.435], ["O", 0.055, 0.1488, 0.3575], ["O", 0.4307, 0.5019, 0.1652], ["O", 0.6334, 0.1904, 0.505], ["O", 0.9456, 0.4947, 0.9964], ["O", 0.2625, 0.3524, 0.2894], ["Al", 0.6432, 0.9074, 0.2818], ["Al", 0.0497, 0.3875, 0.0525], ["Al", 0.2152, 0.3803, 0.8726], ["O", 0.0014, 0.3467, 0.1922], ["Y", 0.9592, 0.8718, 0.9065], ["O", 0.3564, 0.7771, 0.0834], ["O", 0.7678, 0.9187, 0.9102], ["O", 0.5733, 0.8641, 0.085], ["O", 0.3897, 0.0526, 0.1111], ["Al", 0.999, 0.1859, 0.207], ["O", 0.153, 0.8052, 0.2293], ["Al", 0.6577, 0.4947, 0.6855], ["Al", 0.2768, 0.4643, 0.1766], ["Y", 0.1272, 0.2148, 0.6268], ["O", 0.4267, 0.4848, 0.4515], ["O", 0.5745, 0.0204, 0.879], ["O", 0.4978, 0.9985, 0.5016], ["O", 0.8463, 0.0511, 0.4872], ["O", 0.3233, 0.6176, 0.6456], ["Al", 0.9345, 0.9194, 0.4696], ["Al", 0.4083, 0.5969, 0.7941], ["O", 0.6813, 0.5087, 0.1233], ["Al", 0.6088, 0.728, 0.6523], ["O", 0.5667, 0.3388, 0.0231], ["Al", 0.9624, 0.6358, 0.4148], ["O", 0.7367, 0.3881, 0.604], ["O", 0.3457, 0.7199, 0.4034], ["O", 0.7652, 0.5534, 0.789], ["O", 0.7217, 0.6284, 0.5691], ["Al", 0.4481, 0.0944, 0.8238], ["O", 0.1153, 0.6456, 0.4472], ["O", 0.3559, 0.4438, 0.8357], ["O", 0.3297, 0.9947, 0.8106], ["Al", 0.7614, 0.1066, 0.1947], ["Al", 0.3686, 0.859, 0.7368], ["O", 0.1286, 0.0828, 0.1571], ["O", 0.2118, 0.3705, 0.5455], ["Al", 0.8638, 0.8107, 0.2183], ["O", 0.6455, 0.3543, 0.2973], ["O", 0.5992, 0.3805, 0.791], ["O", 0.89, 0.1359, 0.0929], ["O", 0.8066, 0.2577, 0.8695], ["Al", 0.575, 0.2236, 0.3579], ["Al", 0.2144, 0.9671, 0.5196], ["Y", 0.8224, 0.4279, 0.2455], ["Al", 0.4348, 0.8572, 0.4484], ["Al", 0.6731, 0.0334, 0.5053], ["Al", 0.0651, 0.6956, 0.1457], ["O", 0.6939, 0.8926, 0.4369], ["O", 0.1279, 0.6646, 0.9965], ["O", 0.1554, 0.8972, 0.9537], ["Y", 0.7399, 0.4345, 0.9379], ["Al", 0.0299, 0.5881, 0.8953], ["O", 0.2394, 0.9781, 0.3615], ["O", 0.8822, 0.4968, 0.4095], ["Al", 0.4793, 0.3622, 0.8912], ["O", 0.4176, 0.2321, 0.43], ["O", 0.4823, 0.8822, 0.2925], ["O", 0.8437, 0.2136, 0.2933], ["O", 0.9462, 0.7939, 0.0836], ["O", 0.0512, 0.2592, 0.9676], ["Al", 0.2127, 0.6931, 0.33], ["Y", 0.686, 0.2196, 0.6988], ["O", 0.9624, 0.9138, 0.3106], ["O", 0.3255, 0.7374, 0.836], ["O", 0.6402, 0.0798, 0.3065], ["Al", 0.1107, 0.9563, 0.2649], ["O", 0.7199, 0.7452, 0.2813], ["O", 0.2717, 0.1072, 0.5658], ["Al", 0.2466, 0.7721, 0.9701], ["Y", 0.535, 0.6583, 0.0869], ["O", 0.9983, 0.0612, 0.8616], ["O", 0.3204, 0.8678, 0.5831], ["O", 0.5138, 0.5867, 0.9195], ["O", 0.5382, 0.7395, 0.5049], ["O", 0.532, 0.5907, 0.6845]]}, "structure_after_r2scan": {"lattice_angstrom": [[11.034, -0.025, -0.192], [-0.025, 11.166, 0.223], [-0.192, 0.223, 11.203]], "sites_fractional": [["O", 0.5291, 0.8352, 0.7396], ["O", 0.2009, 0.2394, 0.7933], ["O", 0.1097, 0.4867, 0.8124], ["O", 0.4706, 0.2466, 0.2062], ["Al", 0.6708, 0.9193, 0.78], ["Al", 0.4345, 0.1277, 0.5518], ["Al", 0.4188, 0.6259, 0.5239], ["Al", 0.8698, 0.4264, 0.5527], ["O", 0.9419, 0.2838, 0.5512], ["Y", 0.1513, 0.5335, 0.6191], ["O", 0.947, 0.5512, 0.615], ["Al", 0.497, 0.1776, 0.0693], ["Y", 0.2961, 0.1568, 0.2739], ["O", 0.7491, 0.7917, 0.7113], ["Al", 0.4255, 0.9017, 0.1401], ["Al", 0.7178, 0.7386, 0.4464], ["Al", 0.6637, 0.9738, 0.0111], ["O", 0.9449, 0.6605, 0.2571], ["O", 0.0676, 0.9413, 0.5548], ["Al", 0.847, 0.6585, 0.693], ["O", 0.6455, 0.1183, 0.0716], ["Al", 0.554, 0.4003, 0.1678], ["O", 0.4842, 0.1752, 0.6904], ["Al", 0.9255, 0.1809, 0.9419], ["O", 0.1835, 0.5839, 0.2171], ["O", 0.766, 0.9473, 0.1765], ["Al", 0.9147, 0.1796, 0.4363], ["Y", 0.1898, 0.0841, 0.9403], ["O", 0.4159, 0.2058, 0.9244], ["O", 0.9652, 0.7008, 0.7999], ["O", 0.2127, 0.4134, 0.0405], ["O", 0.7023, 0.0263, 0.668], ["O", 0.8859, 0.7582, 0.4793], ["Al", 0.3334, 0.3724, 0.436], ["O", 0.0587, 0.1604, 0.374], ["O", 0.4343, 0.5062, 0.1653], ["O", 0.6485, 0.1893, 0.5007], ["O", 0.9438, 0.495, 0.9982], ["O", 0.2669, 0.3535, 0.2906], ["Al", 0.6433, 0.913, 0.2824], ["Al", 0.053, 0.3893, 0.0561], ["Al", 0.2035, 0.3719, 0.8766], ["O", 0.006, 0.3471, 0.1945], ["Y", 0.9591, 0.8706, 0.9033], ["O", 0.3561, 0.7728, 0.0836], ["O", 0.7661, 0.9116, 0.9156], ["O", 0.5683, 0.8684, 0.0817], ["O", 0.3801, 0.0531, 0.1077], ["Al", 0.9999, 0.1877, 0.2193], ["O", 0.153, 0.8017, 0.228], ["Al", 0.6539, 0.4953, 0.6824], ["Al", 0.2796, 0.4678, 0.1776], ["Y", 0.1305, 0.2114, 0.6175], ["O", 0.4265, 0.491, 0.4579], ["O", 0.5796, 0.0231, 0.8726], ["O", 0.5016, 0.0008, 0.4966], ["O", 0.8528, 0.0467, 0.4903], ["O", 0.3176, 0.62, 0.6466], ["Al", 0.936, 0.9144, 0.4692], ["Al", 0.4033, 0.5953, 0.7939], ["O", 0.6832, 0.5093, 0.1166], ["Al", 0.6091, 0.7306, 0.6555], ["O", 0.56, 0.3396, 0.0216], ["Al", 0.959, 0.6325, 0.4169], ["O", 0.7299, 0.3899, 0.6047], ["O", 0.3436, 0.7234, 0.4071], ["O", 0.7654, 0.5517, 0.786], ["O", 0.7188, 0.6295, 0.5721], ["Al", 0.4482, 0.0946, 0.8196], ["O", 0.1149, 0.6371, 0.4466], ["O", 0.3467, 0.4414, 0.8352], ["O", 0.3305, 0.992, 0.8089], ["Al", 0.7612, 0.1108, 0.191], ["Al", 0.3693, 0.8576, 0.7397], ["O", 0.1249, 0.0855, 0.1692], ["O", 0.2168, 0.3678, 0.5428], ["Al", 0.8622, 0.812, 0.2178], ["O", 0.6496, 0.3548, 0.292], ["O", 0.5943, 0.3789, 0.7882], ["O", 0.8915, 0.1469, 0.0955], ["O", 0.8086, 0.2619, 0.8688], ["Al", 0.5808, 0.2234, 0.3557], ["Al", 0.2155, 0.9629, 0.5201], ["Y", 0.8279, 0.4333, 0.2416], ["Al", 0.4316, 0.8614, 0.4452], ["Al", 0.6807, 0.032, 0.5084], ["Al", 0.0614, 0.6943, 0.1451], ["O", 0.6987, 0.8951, 0.4365], ["O", 0.1221, 0.6656, 0.9978], ["O", 0.1573, 0.8968, 0.9545], ["Y", 0.7364, 0.4342, 0.9358], ["Al", 0.0275, 0.5871, 0.8939], ["O", 0.2424, 0.9723, 0.3638], ["O", 0.8749, 0.4959, 0.4102], ["Al", 0.4742, 0.359, 0.8853], ["O", 0.4251, 0.2356, 0.4296], ["O", 0.4816, 0.886, 0.2906], ["O", 0.8455, 0.2122, 0.2931], ["O", 0.943, 0.7976, 0.0841], ["O", 0.0609, 0.2682, 0.9646], ["Al", 0.2119, 0.6873, 0.3318], ["Y", 0.6879, 0.2185, 0.7006], ["O", 0.965, 0.9128, 0.3115], ["O", 0.3208, 0.7347, 0.8366], ["O", 0.6416, 0.0826, 0.301], ["Al", 0.114, 0.9484, 0.2634], ["O", 0.7166, 0.7491, 0.2828], ["O", 0.2741, 0.1041, 0.5586], ["Al", 0.245, 0.7685, 0.9687], ["Y", 0.5385, 0.6608, 0.0807], ["O", 0.9966, 0.0634, 0.8734], ["O", 0.3272, 0.8678, 0.5847], ["O", 0.5141, 0.5858, 0.9166], ["O", 0.5392, 0.7463, 0.5066], ["O", 0.5273, 0.5926, 0.6824]]}, "run_times": ["r²SCAN and HSE06 on the channel's crystal in our DFT code (8 atoms): 46 s on 16 vCPUs (Intel Xeon).", "melt and quench of the insulator on the channel with PET-MAD, 10 runs (250 atoms): 612 to 1,715 s each on 16 vCPUs (AMD EPYC, Intel Xeon).", "r²SCAN relaxation of the stack in our DFT code, 10 runs (250 atoms): 239 to 473 s each on 16 vCPUs (AMD EPYC, Intel Xeon).", "melt, quench and vibrations of the glass with PET-MAD, on its energy's gradient, 6 runs (115 atoms): 5,129 to 5,191 s each on 4 vCPUs (AMD EPYC).", "r²SCAN relaxation of the glass in our DFT code, 6 runs (115 atoms): 86 to 581 s each on 16 vCPUs (AMD EPYC, Intel Xeon).", "levels of the glass in our DFT code, once with HSE06 and twice with dielectric-dependent PBE0, 6 runs (115 atoms): 126 to 533 s each on 16 vCPUs (AMD EPYC, Intel Xeon)."]}